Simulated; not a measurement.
{"formula": "CdSe", "space_group": "Pm-3n", "property": "spin–orbit splittings at the band edges", "method": {"name": "r²SCAN with spin–orbit coupling", "program": "dft", "known_error": "In our tests on 11 semiconductors with no atom heavier than tellurium, r²SCAN's split-off energies were typically 5% under the measured ones (in Carrier and Wei, arXiv:cond-mat/0403409), while its gaps are usually too narrow, and its spin splittings have had only one test against measurement (Sakano et al., arXiv:1205.3005)."}, "notes": ["The bands, and so the gap, were made self-consistent with spin–orbit coupling, with no atom moved.", "The crystal has an inversion, which with time reversal keeps every level twofold, so no band's spins are split.", "The remaining notes are on the crystal's structure and ground state.", "The gap in r²SCAN+rVV10 is typically 20 to 30% too narrow, by our tests."], "caution": "The crystal's structure or ground state is in some doubt; see the notes after the results.", "structure": {"cell": {"a": 7.514}, "sites": [["Cd", "6c", 0.25, 0, 0.5], ["Se", "6d", 0.25, 0.5, 0]], "relaxed_in": "r²SCAN+rVV10", "starting_structure": "a calculated one from the Alexandria database"}, "values": {"r²SCAN_gap_without_the_coupling_eV": 1.23, "r²SCAN_gap_with_the_coupling_eV": 1.15, "valence_top_at": "Γ", "conduction_bottom_at": "Γ", "valence_split_off_energy_eV": 0.22, "valence_spin_splitting_meV": 0, "valence_spin_splitting_coefficient_α_eV_Å": 0, "conduction_spin_splitting_meV": 0, "conduction_spin_splitting_coefficient_α_eV_Å": 0}, "measured": ["Measured on CdSe (phase not stated): band gap 1.7 eV (n-type electrode).", "Measured on CdSe (hexagonal, P63mc): band gap 1.7 eV.", "Measured on CdSe (phase not stated): band gap 1.7 eV (bulk macrocrystals)."], "ground_state": {"method": "r²SCAN+rVV10", "program": "dft", "energy_above_hull_meV_per_atom": 139, "magnetic_order": "none"}, "notes_on_the_results": {"notes": ["Without the coupling, the valence edge at Γ is a threefold level. With it, the edge there is fourfold, counting spins, and a twofold level lies 223 meV lower, which is the split-off energy.", "Without the coupling, the conduction edge isn't a threefold level that lies clear of the other bands, so it gets no split-off energy.", "The remaining notes are on the crystal's structure and ground state.", "The crystal lies 139 meV per atom above another structure of this formula, a measured one (COD 9016056) in space group P6_3mc."]}, "run_times": {"this_property": ["r²SCAN single point, 2 runs (12 atoms): 6 s (3×3×3 k-mesh) and 11 s (5×5×5 k-mesh) on 4 vCPUs (AMD EPYC).", "r²SCAN single point with band energies, 3 runs (12 atoms, 3×3×3 k-mesh): from 10 s (bands at 2 k-points) to 19 s (bands at 14 k-points) on 4 vCPUs, summing to 45 s.", "r²SCAN+SOC single point with band energies (12 atoms, 3×3×3 k-mesh, with a search for the band edges over many further k-points): 13 s on 16 vCPUs (AMD EPYC).", "Together these used 7.6 vCPU-minutes."]}}